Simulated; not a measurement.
{"formula": "Hf2Sb3Te", "space_group": "Cm", "property": "electric field gradients and quadrupole couplings", "method": {"name": "r²SCAN+rVV10", "program": "dft", "known_error": "In our tests on 74 crystals, 83 quadrupole couplings of various elements lay typically 10% from the measured ones, and within 25% four times in five, though small ones can be far off."}, "notes": ["The gradients are for atoms at rest. Vzz is the tensor's principal value of largest size. A coupling is the size of eQVzz/h, for the isotope's tabulated quadrupole moment Q (Stone, IAEA, INDC(NDS)-0833, 2021). A site's number counts its element's sites in the structure's order.", "Spin–orbit coupling is left out, which can move the gradients at and beside Hf, Sb and Te. In our tests it moved some heavy elements' by next to nothing, and Bi's in Bi₂Se₃ by over half."], "caution": "Some of these results are doubtful; see the notes after them.", "structure": {"cell": {"a": 10.51, "b": 3.701, "c": 8.657, "beta": 118.96}, "sites": [["Hf", "2a", 0, 0, 0], ["Hf", "2a", 0.3092, 0, 0.3769], ["Sb", "2a", 0.0067, 0, 0.6582], ["Sb", "2a", 0.3009, 0, 0.7193], ["Sb", "2a", 0.7474, 0, 0.0729], ["Te", "2a", 0.5616, 0, 0.2995]], "relaxed_in": "r²SCAN+rVV10", "starting_structure": "a calculated one from the Materials Project"}, "values": {"sites": {"Hf1": {"Vzz_1e21_V_per_m2": -8.47, "asymmetry": 0.63, "isotope": "177Hf", "quadrupole_coupling_size_MHz": 690, "highest_NQR_line_MHz": 142}, "Hf2": {"Vzz_1e21_V_per_m2": -15.7, "asymmetry": 0.62, "isotope": "177Hf", "quadrupole_coupling_size_MHz": 1276, "highest_NQR_line_MHz": 262}, "Sb1": {"Vzz_1e21_V_per_m2": -28.6, "asymmetry": 0.67, "Vzz_axis": "at 80° to its shortest bond (to Sb)", "isotope": "121Sb", "quadrupole_coupling_size_MHz": 376, "highest_NQR_line_MHz": 105}, "Sb2": {"Vzz_1e21_V_per_m2": -29.4, "asymmetry": 0.66, "Vzz_axis": "at 78° to its shortest bond (to Sb)", "isotope": "121Sb", "quadrupole_coupling_size_MHz": 386, "highest_NQR_line_MHz": 108}, "Sb3": {"Vzz_1e21_V_per_m2": -14.7, "asymmetry": 0.85, "Vzz_axis": "at 51° to its shortest bond (to Hf)", "isotope": "121Sb", "quadrupole_coupling_size_MHz": 192, "highest_NQR_line_MHz": 52.2}, "Te": {"Vzz_1e21_V_per_m2": -5.54, "asymmetry": 0.02}}}, "ground_state": {"method": "r²SCAN+rVV10", "program": "dft", "energy_above_hull_meV_per_atom": 26, "magnetic_order": "none"}, "notes_on_the_results": {"notes": ["By Löwdin's projections, Sb1's p orbital along the axis of Vzz holds 1.31 electrons, and the two across it 1.03 each on average; Sb2's p orbital along the axis of Vzz holds 1.32 electrons, and the two across it 1.03 each on average; Sb3's p orbital along the axis of Vzz holds 1.27 electrons, and the two across it 1.15 each on average. These counts move charge from anions to cations, so they compare only between sites with like neighbours, and to about 0.03 electron. In our tests such counts followed large changes of a gradient, but not always those of about 10%.", "At Hf1, Hf2 and Te, a coarser mesh of k-points may change the gradient by up to a quarter, or by 0.04 × 10²¹ V/m² where it is small.", "Where the asymmetry is near 1, Vzz's sign and axis say little."]}, "run_times": {"this_property": ["r²SCAN+rVV10 single point with electric field gradients, 2 runs (6 atoms): 35 s (1,470 k-points) and 60 s (2,916 k-points) on 16 vCPUs (AMD EPYC).", "r²SCAN+rVV10 single point (6 atoms, 640 k-points): 30 s on 16 vCPUs (AMD EPYC).", "Together these used 33 vCPU-minutes."]}}